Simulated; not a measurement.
{"property": "adsorption energy", "adsorbate": "InMe3", "adsorbate_name": "trimethylindium", "adsorbate_formula": "C3H9In", "surface": "TiN(111), with a full layer of NH in the places of the next N", "series": ["Adsorption of the compounds MMe3 on TiN(111), with a full layer of NH in the places of the next N, changing the central atom M", "Adsorption of InMe3 on NHx-ended nitrides, changing the nitride", "Adsorption of InMe3 on TiN(111), changing how the surface is ended"], "definition": "The energy of the slab with one adsorbate, less those of the relaxed clean slab and the free adsorbate, so that a negative one means binding. It has no zero-point, thermal or spin–orbit term.", "method": "Plane-wave PAW DFT, with a dipole correction and Gaussian smearing of 0.2 eV, extrapolated to none. r²SCAN+rVV10 relaxed the slabs at a cutoff of 570 eV with a shifted 2×2 mesh, and their energies are single points with a shifted 3×3 mesh. rev-vdW-DF2 and vdW-DF2 each relaxed the lowest structure and its references again, with no search of its own (so a looser form may be lower in it) and with the slab scaled to its own lattice, at 510 eV (570 for vdW-DF2). The free adsorbate is in a box, at Γ with 0.01 eV of smearing, relaxed from a conformer that the learned potential OrbMol chose. The DFT code's cutoffs are the middle of a smooth edge, and its single points have its search for lower electronic states. The slab's runs have no spin.", "slab": "The slab was cut from the bulk crystal, with 7 atomic layers, of which 4 are Ti. The lowest 3 are held at the bulk's places. A held layer of O covers its back. Its cell has 48 Ti, 48 N, 12 H and 12 O, and one adsorbate on one side, which is 1.08 per nm².", "search": "The learned potential PET-MAD with D3 and another learned potential proposed poses from 240 starts and 48 further moves. DFT took a few steps in 10 trials, and went on to relax 4. The search was for the whole molecule, and didn't look for its reactions, whose products may lie much lower. Starts were put in contact, so a barrier may lie between the gas and a structure here.", "known_errors": "This sort of face wasn't checked against measurements. On others r²SCAN+rVV10 mostly bound small adsorbates too strongly, with mean errors of 23% for atoms, radicals and CO on bare metals, 31% for other molecules there and 41% on bare conducting compounds. Against the RPA on its own structures, on Cu, Ru, Mo and TiN, r²SCAN+rVV10 bound molecules more strongly by 0.42 eV on average (44%, in 38 cases), and atoms and radicals by 0.45 eV (12%, in 17). rev-vdW-DF2 did so by 21% and 13%. In 70 random cases, two searches that were at least as thorough as this one differed by over 0.05 eV in five (by up to 1.2 eV, or about 50%), and in a sixth only one of them found a minimum with the molecule whole. So a lower structure is missed in a few per cent or more. In 25 cases, 1.3 to 2 times the area moved the energy by 0.02 eV on average (1%), and 0.19 at most. On ten metallic faces two more held layers moved CO's and O's energies by 0.06 eV on average (2%), and by 0.13 at most.", "notes": ["The full, ordered layer is an idealised ending."], "adsorption_energy_eV": {"r²SCAN+rVV10": -0.74, "rev-vdW-DF2": -0.56, "vdW-DF2": -0.55}, "agreement": "The 3 functionals agree on the sign. They span 0.19 eV, or 26% of r²SCAN+rVV10's value.", "log10_of_the_desorption_rate_per_s": {"about": "Only an estimate, which takes the binding energy for the barrier. Its prefactor of 1e16 per second is assumed, and could be off by two or three powers of ten. Each 0.1 eV of error in the energy is about another, and r²SCAN+rVV10 mostly binds too strongly, so the true rate is probably higher, and may lie outside the range. A reaction may come first.", "150 °C": {"r²SCAN+rVV10": 7, "range_over_the_functionals": [7, 9]}, "300 °C": {"r²SCAN+rVV10": 9, "range_over_the_functionals": [9, 11]}}, "in_r²SCAN+rVV10": {"geometry": {"about": "A bond here is a distance within 0.4 Å of the sum of two covalent radii, or 0.3 Å with H, and a partial one within about 0.7 Å.", "binding": "Its In is near enough to the surface's N for a long or partial bond.", "bonds_to_the_surface": {"adsorbate In (which had bonds to 3 C) to surface N (which had bonds to 1 H and 3 Ti)": {"ang": [2.55], "bond_index_ICOBI": [0.27]}}, "height_of_its_lowest_In_over_the_outermost_N_ang": 2.54, "its_most_changed_bonds_free_and_adsorbed_ang": {"In–C": [[2.169, 2.199], [2.169, 2.195], [2.169, 2.194]]}, "angles_free_and_adsorbed_deg": {"at its bonded In": [[119.3, 120.0, 120.7], [110.4, 115.7, 116.6]]}, "largest_move_in_the_slab_but_for_H_ang": {"N": 0.11}, "shortest_distance_to_its_periodic_images_ang": 4.87}, "parts_of_the_energy_eV": {"straining_the_slab": 0.39, "straining_the_adsorbate": 0.31, "between_its_periodic_images_without_the_slab": 0.0, "joining_the_two_in_those_shapes": -1.44}, "rVV10's_term_within_the_whole_eV": -0.46, "bader_charges_e": {"net_on_the_adsorbate's_atoms": -0.06, "at_its_closest_bonds_before_and_after": {"adsorbate In (which had bonds to 3 C)": [1.23, 1.3], "surface N (which had bonds to 1 H and 3 Ti)": [-1.45, -1.53]}}, "dipole_of_the_free_adsorbate_debye": 0.01, "work_function_clean_and_covered_eV": [2.49, 3.47], "other_relaxed_structures": [{"binding": "No atom of it is within bonding distance of the surface, and it has no ordinary hydrogen bond.", "energy_from_the_same_zero_eV": -0.74}, {"binding": "No atom of it is within bonding distance of the surface, and it has no ordinary hydrogen bond.", "energy_from_the_same_zero_eV": -0.71}], "structure": {"about": "In Å, from the slab's nearest atom, with z along the outward normal.", "cell_ang": [[10.347, 0.0, 0.0], [-5.174, 8.961, 0.0], [0.0, 0.0, 31.0]], "adsorbate": ["In -1.91 -1.87 1.56", "C -3.78 -0.84 2.12", "H -3.80 0.19 1.77", "H -3.84 -0.83 3.21", "H -4.67 -1.35 1.74", "C -1.77 -4.00 2.08", "H -2.73 -4.53 2.04", "H -1.42 -4.03 3.11", "H -1.05 -4.54 1.47", "C -0.06 -0.83 2.09", "H 0.82 -1.18 1.55", "H -0.11 0.26 2.00", "H 0.10 -1.05 3.15"], "nearest_atoms_of_the_slab": ["H 0.00 0.00 0.00", "H -2.61 -4.50 0.02", "H -5.24 0.01 0.02", "H 0.00 -5.99 0.03", "H 2.60 -1.46 0.03", "H -3.24 -1.08 -0.23", "H 0.12 -3.02 0.03", "H -5.16 -2.96 0.02", "H -2.58 1.50 0.04", "N -2.55 -1.46 -0.88", "N -2.59 -4.47 -1.00", "N 0.02 0.03 -1.01", "N 0.00 -5.96 -0.99", "N -5.16 0.01 -0.99", "N 0.02 -2.97 -0.98", "N 2.59 -1.47 -0.99", "N -5.17 -2.97 -0.99", "N -2.58 1.51 -0.98", "H 0.00 3.00 0.03", "H -2.58 -7.46 0.03", "Ti 0.87 -1.46 -2.06", "Ti -1.73 -2.94 -1.98", "Ti -1.72 -5.94 -2.06", "Ti -4.33 -1.48 -2.11"]}}, "as_the_other_functionals_relaxed_it": {"rev-vdW-DF2": {"lattice_longer_by_percent": 0.1, "binding": "No atom of it is within bonding distance of the surface, and it has no ordinary hydrogen bond.", "distance_from_its_In_to_H_ang": 2.55}, "vdW-DF2": {"lattice_longer_by_percent": 2.5, "binding": "No atom of it is within bonding distance of the surface, and it has no ordinary hydrogen bond.", "distance_from_its_In_to_H_ang": 2.76}}, "orbital_levels_from_the_vacuum_eV": {"about": "An empty level within 1.2 eV of the vacuum is left out.", "r²SCAN+rVV10": {"free_adsorbate": {"highest_filled": -6.04, "lowest_empty": -1.29}}}, "runs_below": "They are those on the slab with its adsorbate, and any that ran out of memory. The references' had like inputs, and are left out with their warnings. The first steps were stopped after six on purpose, which the DFT code can call a failure.", "run_times": ["relaxations with a learned potential, and not DFT (133 atoms): 40 s on one shared H100.", "search for poses with the learned potential PET-MAD-S 1.6.0 and D3 (133 atoms): 1,258 s on 16 vCPUs (AMD EPYC).", "r²SCAN+rVV10 first steps from several poses in the DFT code, 3 runs (133 atoms): 591 to 1,211 s each on 8 vCPUs (AMD EPYC).", "r²SCAN+rVV10 relaxation, 4 runs (133 atoms): 97 to 158 s each on 8 vCPUs (AMD EPYC).", "run in the DFT code that needed more memory, 2 runs: 398 to 919 s each on 8 vCPUs (AMD EPYC).", "r²SCAN+rVV10 single point (133 atoms): 555 s on 16 vCPUs (AMD EPYC).", "r²SCAN+rVV10 single point, 3 runs (133 atoms): 711 to 745 s each on 8 vCPUs (AMD EPYC).", "rev-vdW-DF2 relaxation (133 atoms): 850 s on 8 vCPUs (AMD EPYC).", "rev-vdW-DF2 single point (133 atoms): 190 s on 8 vCPUs (AMD EPYC).", "vdW-DF2 relaxation (133 atoms): 498 s on 8 vCPUs (AMD EPYC).", "vdW-DF2 single point (133 atoms): 109 s on 16 vCPUs (AMD EPYC)."]}